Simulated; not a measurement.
{"formula": "PrAs2", "space_group": "P2_1/c", "property": "infrared spectrum", "method": {"name": "r²SCAN, from the harmonic vibrations at Γ and the Born charges", "program": "our DFT code", "known_error": "In our tests of r²SCAN on 200 measured infrared and Raman lines of 41 crystals, half of the frequencies were within 1.6% and nine in ten within 7%, soft ones worst, but no intensity was compared with a measurement; none of those tests used our PAW files with 4f in the core."}, "notes": ["By symmetry, the optical modes are 9Ag + 9Bg, seen in Raman spectra alone; and 8Au + 7Bu, seen in infrared spectra alone.", "Only a few kinds of bond are examined in naming a mode's motion, so it may also stretch others.", "The lines are at their harmonic, transverse frequencies. Stability away from Γ wasn't calculated. Intensities are areas, averaged over directions and for a mole of the formula as it's written. A relative one has the largest as 100, and is null where symmetry forbids the line. Brackets give the direction of the field that is absorbed. Only the main shares of the kinetic energy are given.", "The remaining notes are on the crystal's structure and ground state.", "Pr is calculated as trivalent, with its 4f electrons held in the core, so their moment and levels are left out. Its PAW file is pslibrary's, regenerated with an added f projector that was set by agreement with VASP."], "caution": "Some of these results are doubtful; see the notes after them.", "values": {"infrared_active_lines": 15, "strongest_line_cm-1": null}, "structure": {"cell": {"a": 4.181, "b": 6.936, "c": 10.625, "beta": 106.41}, "sites": [["Pr", "4e", 0.0872, 0.1889, 0.3584], ["As", "4e", 0.2808, 0.6229, 0.4516], ["As", "4e", 0.4638, 0.146, 0.6682]], "relaxed_in": "r²SCAN", "starting_structure": "a calculated one from the Materials Project"}, "ground_state": {"method": "r²SCAN", "program": "our DFT code", "energy_above_hull_meV_per_atom": 15, "magnetic_order_without_4f_moments": "none"}, "notes_on_the_results": {"notes": ["In r²SCAN the gap is only 0.15 eV, under the 0.3 eV that we ask of an infrared spectrum. So the spectrum's numbers are only as calculated, and none but the number of lines counts as a value.", "The Born charges, as means over directions and each element's atoms, are 3.53 for Pr and −1.77 for As. A line's dipole needn't follow from the mean Born charges, since their principal values run from 2.47 to 4.84 for Pr and from −3.52 to −0.21 for As.", "The remaining notes are on the crystal's structure and ground state.", "Learned potentials relaxed some other structures of this formula and put them higher, and DFT didn't calculate them, so one may still be lower.", "In r²SCAN, a gap as narrow as this crystal's is often half the real one, or less."]}, "run_times": {"this_property": ["Our DFT code, r²SCAN DFPT Γ-point phonons, permittivity and Born charges with their ground state (12 atoms, 72 k-points, 384-point k-mesh for the field's response in a reduced basis): 9.5 min on 16 vCPUs (AMD EPYC).", "Our DFT code, r²SCAN DFPT permittivity and Born charges with their ground state (12 atoms, 300 k-points, 4,000-point k-mesh for the field's response in a reduced basis): 25 min on 32 vCPUs (Intel Xeon).", "Together these used 16 vCPU-hours."]}}